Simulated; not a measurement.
{"formula": "MgGa2", "space_group": "Cmmm", "property": "plasma frequency and Fermi velocity", "method": {"name": "r²SCAN", "program": "The DFT code and BoltzTraP2 26.3.1", "known_error": "In our tests on 28 metals, its plasma frequencies missed the measured ones by 13% in the median and were mostly too high, most of all in the magnets Fe and FeSn, at 1.7 and 2.6 times the measured."}, "notes": ["BoltzTraP2 interpolated the bands from 2203 irreducible k-points. The sums over the Fermi surface are at 300 K, without spin–orbit coupling. The plasma frequency is Drude's, unscreened. All electrons are taken to have one mean free path λ, which isn't calculated. Correlations that make electrons heavier are left out."], "values": {"plasma_frequency_eV": 8.84, "rms_fermi_velocity_1e5_m_per_s": 12.8, "resistivity_times_mean_free_path_1e-16_ohm_m2": 8.48, "lowest_plasma_frequency_eV": 8.63, "highest_plasma_frequency_eV": 8.96, "resistivity_times_mean_free_path_along_best_axis_1e-16_ohm_m2": 8.3, "resistivity_times_mean_free_path_along_worst_axis_1e-16_ohm_m2": 8.84}, "structure": {"cell": {"a": 4.13, "b": 12.656, "c": 4.143}, "sites": [["Mg", "4i", 0, 0.3403, 0], ["Ga", "2a", 0, 0, 0], ["Ga", "2c", 0.5, 0, 0.5], ["Ga", "4j", 0, 0.1711, 0.5]], "relaxed_in": "r²SCAN", "starting_structure": "a calculated one from the Alexandria database"}, "ground_state": {"method": "r²SCAN", "program": "dft", "energy_above_hull_meV_per_atom": 83, "magnetic_order": "none"}, "notes_on_the_results": {"notes": ["The plasma frequency is 8.96 eV along a, 8.93 along b and 8.63 along c, with a root mean square of 8.84. On their own k-mesh, these sums have 0.33 states per eV and atom at the Fermi level.", "The resistivity times λ is 8.30 × 10⁻¹⁶ Ω m² along b, 8.31 along a and 8.84 along c, with a harmonic mean of 8.48.", "The remaining notes are on the crystal's structure and ground state.", "The crystal's relaxation began in space group P2/m with 6 atoms in the primitive cell, and ended within 0.03 Å of the higher symmetry of space group Cmmm.", "The crystal lies 83 meV per atom above another structure of this formula, a measured one (COD 1523559) in space group P6_3/mmc."]}, "run_times": {"this_property": ["r²SCAN single point with band energies (6 atoms, 400 k-points, bands at 132 k-points): 15 s on 4 vCPUs (Intel Xeon).", "r²SCAN single point with band energies, 6 runs (6 atoms, 400 k-points): from 5 s (bands at 318 k-points) to 21 s (bands at 2,203 k-points) on 16 vCPUs (Intel Xeon), summing to 62 s.", "BoltzTraP2, band interpolation and Boltzmann transport, 4 runs (6 atoms, 5 bands): from 7 s (318 irreducible k-points) to 28 s (2,203 irreducible k-points) on 4 vCPUs, summing to 58 s.", "Together these used 21 vCPU-minutes."]}}